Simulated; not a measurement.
{"formula": "Rh4CuZnGa2", "space_group": "P4/mmm", "property": "relaxed structure and formation energy", "method": {"name": "r²SCAN", "program": "dft", "known_error": "On alloys and other crystals with few anions or none in our tests, it missed measured formation enthalpies by 0.05 eV per atom and volumes by 1.5% on average. Its competing phases and elements may have used any of our builds. Put on one zero, their energies agreed within 0.13 meV per atom in nine of ten, but about one magnetic run in fifty ended in another state."}, "notes": ["A learned potential took the relaxation's first steps, and DFT finished it. No distortion of lower symmetry was looked for, except any that an order of spins or orbitals brings, so the crystal may be unstable against one.", "The hull is built from a list of measured and predicted phases of these elements, in the same method. Most of those were relaxed by a learned potential and then loosely by DFT, which in a few left the potential's cell as it was.", "In our tests the cohesive energies of 22 transition metals missed by 0.4 eV per atom on average, and a compound carries its elements' errors in proportion.", "The states at the Fermi level are averaged over about 0.1 eV.", "A label such as Ga1 counts that element's sites, in the structure's order.", "The formation energy is relative to fcc Rh, fcc Cu, hcp Zn and α-Ga.", "Our list of phases has no other structure of this formula, so none was compared."], "structure": {"cell": {"a": 4.213, "c": 5.949}, "sites": [["Rh", "4i", 0, 0.5, 0.2492], ["Cu", "1a", 0, 0, 0], ["Zn", "1d", 0.5, 0.5, 0.5], ["Ga", "1b", 0, 0, 0.5], ["Ga", "1c", 0.5, 0.5, 0]], "relaxed_in": "r²SCAN", "before_relaxation": {"source": "a calculated one from the Open Quantum Materials Database", "space_group": "P4/mmm", "cell": {"a": 4.258, "c": 6.021}, "sites": [["Rh", "4i", 0, 0.5, 0.2498], ["Cu", "1a", 0, 0, 0], ["Zn", "1d", 0.5, 0.5, 0.5], ["Ga", "1b", 0, 0, 0.5], ["Ga", "1c", 0.5, 0.5, 0]]}}, "values": {"formation_energy_eV_per_atom": -0.544, "energy_above_hull_meV_per_atom": 6, "cohesive_energy_eV_per_atom": 4.64, "band_gap_eV": 0.0, "states_at_fermi_level_per_eV_per_atom": 0.49, "unenhanced_sommerfeld_coefficient_mJ_per_K2_per_mol_of_atoms": 1.16, "density_g_per_cm3": 10.69, "volume_Å3_per_atom": 13.2, "magnetic_order": "none", "dimensions_of_bonding": 3, "is_polar": false, "nearest_neighbours_Å": {"Rh–Cu": 2.58, "Rh–Ga": 2.58, "Rh–Zn": 2.58}, "neighbours": {"Rh": "2 Cu at 2.58 Å, 4 Ga at 2.58 Å, 2 Zn at 2.58 Å and 6 Rh (1 at 2.97 and 5 at 2.98 Å)", "Cu": "8 Rh at 2.58 Å and 6 Ga (2 at 2.97 and 4 at 2.98 Å)", "Zn": "8 Rh at 2.58 Å and 6 Ga (2 at 2.97 and 4 at 2.98 Å)", "Ga1": "8 Rh at 2.58 Å, 2 Cu at 2.97 Å and 4 Zn at 2.98 Å", "Ga2": "8 Rh at 2.58 Å, 2 Zn at 2.97 Å and 4 Cu at 2.98 Å"}, "lowest_mixture_of_other_formulas": [{"formula": "Rh2ZnGa", "space_group": "Fm-3m", "share_of_atoms": 0.5, "formation_energy_eV_per_atom": -0.676, "structure_is_from": "the Materials Project"}, {"formula": "Rh3CuGa2", "space_group": "P-3m1", "share_of_atoms": 0.375, "formation_energy_eV_per_atom": -0.564, "structure_is_by_analogy": true}, {"formula": "Cu", "share_of_atoms": 0.062}, {"formula": "Rh", "share_of_atoms": 0.062}], "energy_above_that_mixture_meV_per_atom": 6}, "notes_on_the_results": {"notes": ["The relaxed crystal is itself among the listed phases, one from OQMD.", "No lower state came from starting with parallel or opposed spins."]}, "run_times": {"relaxation_and_ground_state": ["The learned potential PET-MAD, first guess at the structure, which DFT may not use (8 atoms): 10 s on 4 vCPUs (AMD EPYC).", "r²SCAN single point, 12 runs: from 6 s (8 atoms, 294 k-points, light settings) to 27 s (16 atoms, 144 k-points, spin-polarised, light settings) on 4 vCPUs (AMD EPYC), summing to 2.8 min.", "r²SCAN relaxation (8 atoms, 392 k-points, 6 steps): 18 s on 4 vCPUs (AMD EPYC).", "r²SCAN single point with band energies (8 atoms, 400 k-points, bands at 207 k-points): 16 s on 4 vCPUs (AMD EPYC).", "Together these used 14 vCPU-minutes."]}}